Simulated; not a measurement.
{"formula": "HfTi4Cu", "space_group": "P4/mmm", "property": "optical response and colour of a metal", "method": {"name": "r²SCAN", "program": "dft", "known_error": "In our tests on 21 metals, its reflectance near 633 nm missed the measured one by 4 percentage points in the median, but by 19 to 28 in copper, TiN and AuAl₂, and in an earlier test by 38 in VN."}, "notes": ["The spectrum is that of independent particles, without local fields or spin–orbit coupling. The free electrons' damping isn't calculated, but taken as 0.1 eV. The transitions between bands are smeared by 0.1 eV, and their lifetimes, which would smooth peaks and dips, are left out.", "A reflectance is a flat surface's at normal incidence, and the colour is that of its mirror reflection in daylight. They and ε are means over polarisations. The film is free-standing and has that mean ε, and the sunlight is AM1.5G. The sphere is far smaller than the wavelength, and a value for a range is a mean over photon energy. The dip is the lowest clear local minimum from 390 to 750 nm, and its place is only rough.", "The lowest plasmon is taken as the first energy at which ε₁ rises through zero with an ε₂ under 2, or under 5 if that zero is sharp. The strongest peak of energy loss can lie far higher. Over 8 eV ε₁ often grazes zero, so the plasmon can be many eV wide, and another zero could have counted. Its energy hasn't been tested against measurement."], "values": {"unscreened_plasma_energy_of_free_electrons_eV": 3.34, "least_unscreened_plasma_energy_over_polarisations_eV": 3.14, "polarisation_of_plasmon_and_onset": "none, as they are those of the mean ε", "lowest_plasmon_eV": 16.67, "interband_onset_eV": null, "reflectance_percent": {"450 nm": 47, "550 nm": 58, "633 nm": 61, "650 nm": 62}, "permittivity_at_633_nm": {"ε1": -6.2, "ε2": 21}, "dip_in_reflectance": {"wavelength_nm": 410, "reflectance_percent": 46}, "interband_ε2": {"0.5 eV": 74, "0.75 eV": 64, "1 eV": 46, "1.25 eV": 37, "1.5 eV": 34, "2 eV": 21, "3 eV": 13, "5 eV": 8.2}, "plasmonic_quality_−ε1/ε2_at_633_nm": 0.29, "colour_CIELAB": {"L*": 81, "a*": -1, "b*": 10, "C*": 10}, "sunlight_absorbed_by_an_opaque_piece_percent": 38, "daylight_through_a_10_nm_film_percent": 25, "width_of_hyperbolic_range_eV": 0.0, "absorption_of_a_small_sphere_in_water_um2_per_um3": {"400 to 700 nm": 17, "700 to 1350 nm": 4.0}, "mean_interband_ε2_from_800_to_2500_nm": 50}, "structure": {"cell": {"a": 2.938, "c": 11.88}, "sites": [["Hf", "1a", 0, 0, 0], ["Ti", "2g", 0, 0, 0.356], ["Ti", "2h", 0.5, 0.5, 0.1932], ["Cu", "1d", 0.5, 0.5, 0.5]], "relaxed_in": "r²SCAN", "starting_structure": "a calculated one from the Alexandria database"}, "ground_state": {"method": "r²SCAN", "program": "dft", "energy_above_hull_meV_per_atom": 73, "magnetic_order": "none"}, "notes_on_the_results": {"notes": ["The free electrons' plasma energy is 3.34 eV (3.4 across c and 3.1 along c). The mean ε₁ first rises through zero at 2.85 eV, but with an ε₂ of 13 that is too damped to count as a plasmon. The lowest zero that is sharp, or has little loss, is the plasmon at 16.67 eV. By axis, the lowest plasmons are: none under 8 eV (a zero at 2.87 eV is too damped) across c and 6.92 eV (a zero at 0.52 eV is too damped) along c.", "The mean ε₂ of the transitions between bands is already over 1 at 0.3 eV, the lowest energy that is looked at, so no onset is given. A clear window, in which it stays under 1 just above the plasmon, is looked for only where the plasmon lies under 5 eV.", "At 633 nm, depending on the polarisation, it reflects 62% across c and 59% along c, a contrast of 3 points.", "The absorption of a small sphere of it in water has no strong, clear peak between 0.5 and 5 eV, but rises to 64 μm² per μm³ by 5 eV. The sphere's plasmon needs ε₁ near −3.5 and a small ε₂.", "From 3.26 eV to 3.72 eV, ε₁ is negative for one polarisation and positive for another, and that is the widest of several such stretches. But to count as hyperbolic it has to be larger in size than ε₂ in both, and no such range is 0.05 eV wide. Within that stretch it comes nearest at 3.60 eV, where ε is −1.8 + 17i across c and 0.82 + 13i along c."]}, "run_times": {"this_property": ["r²SCAN single point with independent-particle optics (6 atoms, 576 k-points, 288-point k-mesh for the optics, 105 bands, k·p interpolation between the k-points): 69 s on 4 vCPUs (AMD EPYC)."]}}